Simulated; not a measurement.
{"series": "dissociative adsorption, as the reaction changes (crystal: Si; face: (001)-2×1 with rebonded SB steps; cover of the other sites: H; at two neighbouring rebonded atoms at a step's foot (bare Si and bare Ge))", "what_changes": "the reaction", "about": "These values are gathered from the members' own records, and the series may have further members that aren't given here. A pair of members is compared in the methods that have both. The methods disagree on it if two put it in opposite orders, each by more than any stated margin, and it's otherwise too close to tell if one is within that margin. Signs are counted likewise. A percentage is null where the mean size is within the margin. Agreement between methods doesn't show that they're right.", "quantities": [{"quantity": "the barrier from the lowest earlier minimum on the surface to the saddle, in eV", "methods_and_checks": ["Plane-wave PAW DFT on slabs in the DFT code, with no zero-point terms. A learned potential proposed the structures, r²SCAN+rVV10 converged them, and any other method is a single point on those. This sort of step missed our check against measurements. Against 3 measured activation energies of hydrides' and HCl's sticking on Si(001) and Ge(001), with zero-point terms added and the lowest of our mechanisms for each, r²SCAN+rVV10 was off by 0.33 eV on average (98% of their mean size), and too low in each. On the same structures the error was 0.26 eV (77%) in HSE06-D3(BJ), 0.21 eV (62%) in rev-vdW-DF2, 0.19 eV (57%) in RPBE. An apparent activation energy of sticking is only a rough measure of the saddle's energy from the gas. RPBE has no dispersion term, so can put a state that dispersion binds, as it does a large adsorbed molecule, far too high. The methods' agreement is therefore also counted without it."], "members": [{"member": "AsH₃(g) → AsH₂* + H*", "note": "Its reaction energy is for the product in which AsH₂ goes to the Ge atom and H to the Si atom, and its other values are for a path on which AsH₂ goes to the Si atom and H to the Ge atom.", "r²SCAN+rVV10": 0.05, "HSE06-D3(BJ)": 0.07, "rev-vdW-DF2": 0.08, "RPBE": 0.11}, {"member": "BH₃(g) → BH₂* + H*", "note": "A path with no barrier was found."}, {"member": "B₂H₆(g) → BH₃* + BH₃(g)", "note": "No path was found."}, {"member": "GeH₄(g) → GeH₃* + H*", "r²SCAN+rVV10": 0.1, "HSE06-D3(BJ)": 0.16, "rev-vdW-DF2": 0.12, "RPBE": 0.09}, {"member": "Ge₂H₆(g) → GeH₃* + GeH₃*", "note": "Its own record lists a doubt. Its reaction energy is for the product in which GeH₃ goes to the Si atom and GeH₃ to the Ge atom, and its other values are for a path on which GeH₃ goes to the Ge atom and GeH₃ to the Si atom.", "r²SCAN+rVV10": 0.56, "HSE06-D3(BJ)": 0.56, "rev-vdW-DF2": 0.55, "RPBE": 0.7}, {"member": "PH₃(g) → PH₂* + H*", "r²SCAN+rVV10": 0.16, "HSE06-D3(BJ)": 0.21, "rev-vdW-DF2": 0.21, "RPBE": 0.22}, {"member": "SiHCl₃(g) → SiHCl₂* + Cl*", "r²SCAN+rVV10": 0.22, "HSE06-D3(BJ)": 0.24, "rev-vdW-DF2": 0.25, "RPBE": 0.1}, {"member": "SiH₂Cl₂(g) → SiHCl₂* + H*", "note": "A path with no barrier was found."}, {"member": "SiH₂Cl₂(g) → SiH₂Cl* + Cl*", "note": "Its own record lists a doubt.", "r²SCAN+rVV10": 0.07, "HSE06-D3(BJ)": 0.04, "rev-vdW-DF2": 0.12, "RPBE": 0.15}, {"member": "SiH₃CH₃(g) → SiH₂CH₃* + H*", "r²SCAN+rVV10": 0.2, "HSE06-D3(BJ)": 0.27, "rev-vdW-DF2": 0.24, "RPBE": 0.1}, {"member": "SiH₄(g) → SiH₃* + H*", "r²SCAN+rVV10": 0.1, "HSE06-D3(BJ)": 0.15, "rev-vdW-DF2": 0.13, "RPBE": 0.1}, {"member": "Si₂H₆(g) → SiH₃* + SiH₃*", "r²SCAN+rVV10": 0.35, "HSE06-D3(BJ)": 0.36, "rev-vdW-DF2": 0.37, "RPBE": 0.48}, {"member": "Si₂H₆(g) → Si₂H₅* + H*", "r²SCAN+rVV10": 0.08, "HSE06-D3(BJ)": 0.14, "rev-vdW-DF2": 0.1, "RPBE": -0.04}], "agreement": {"margin": 0.03, "all methods but RPBE": {"on_each_member's_sign": {"agree": 10, "disagree": 0}, "on_each_pair's_order": {"agree": 34, "disagree": 0, "too_close_to_tell": 11}}, "all methods": {"on_each_member's_sign": {"agree": 9, "disagree": 1}, "on_each_pair's_order": {"agree": 24, "disagree": 8, "too_close_to_tell": 13}}, "HSE06-D3(BJ) against r²SCAN+rVV10": {"on_each_member's_sign": {"agree": 10, "disagree": 0}, "on_each_pair's_order": {"agree": 35, "disagree": 0, "too_close_to_tell": 10}, "mean_difference": 0.031, "mean_absolute_difference_as_percent_of_the_mean_size": 19.6, "mean_absolute_difference_in_changes_between_members_as_percent_of_their_mean_size": 22.2}, "rev-vdW-DF2 against r²SCAN+rVV10": {"on_each_member's_sign": {"agree": 10, "disagree": 0}, "on_each_pair's_order": {"agree": 35, "disagree": 0, "too_close_to_tell": 10}, "mean_difference": 0.028, "mean_absolute_difference_as_percent_of_the_mean_size": 15.9, "mean_absolute_difference_in_changes_between_members_as_percent_of_their_mean_size": 11.6}, "RPBE against r²SCAN+rVV10": {"on_each_member's_sign": {"agree": 9, "disagree": 1}, "on_each_pair's_order": {"agree": 24, "disagree": 4, "too_close_to_tell": 17}, "mean_difference": 0.012, "mean_absolute_difference_as_percent_of_the_mean_size": 43.4, "mean_absolute_difference_in_changes_between_members_as_percent_of_their_mean_size": 69.1}}}, {"quantity": "the largest rise on the whole way from the reactants to the products, any desorption included, in eV", "methods_and_checks": ["Plane-wave PAW DFT on slabs in the DFT code, with no zero-point terms. A learned potential proposed the structures, r²SCAN+rVV10 converged them, and any other method is a single point on those. This sort of step missed our check against measurements. Against 3 measured activation energies of hydrides' and HCl's sticking on Si(001) and Ge(001), with zero-point terms added and the lowest of our mechanisms for each, r²SCAN+rVV10 was off by 0.33 eV on average (98% of their mean size), and too low in each. On the same structures the error was 0.26 eV (77%) in HSE06-D3(BJ), 0.21 eV (62%) in rev-vdW-DF2, 0.19 eV (57%) in RPBE. An apparent activation energy of sticking is only a rough measure of the saddle's energy from the gas. RPBE has no dispersion term, so can put a state that dispersion binds, as it does a large adsorbed molecule, far too high. The methods' agreement is therefore also counted without it."], "members": [{"member": "AsH₃(g) → AsH₂* + H*", "note": "Its reaction energy is for the product in which AsH₂ goes to the Ge atom and H to the Si atom, and its other values are for a path on which AsH₂ goes to the Si atom and H to the Ge atom.", "r²SCAN+rVV10": 0.05, "HSE06-D3(BJ)": 0.07, "rev-vdW-DF2": 0.08, "RPBE": 0.11}, {"member": "BH₃(g) → BH₂* + H*", "note": "No saddle was found. Its own record lists a doubt. In its lowest product a fragment is also bonded to a further atom of the surface, and other members may have missed such a form.", "r²SCAN+rVV10": 0.0}, {"member": "B₂H₆(g) → BH₃* + BH₃(g)", "note": "No path was found."}, {"member": "GeH₄(g) → GeH₃* + H*", "r²SCAN+rVV10": 0.1, "HSE06-D3(BJ)": 0.16, "rev-vdW-DF2": 0.12, "RPBE": 0.09}, {"member": "Ge₂H₆(g) → GeH₃* + GeH₃*", "note": "Its own record lists a doubt. Its reaction energy is for the product in which GeH₃ goes to the Si atom and GeH₃ to the Ge atom, and its other values are for a path on which GeH₃ goes to the Ge atom and GeH₃ to the Si atom.", "r²SCAN+rVV10": 0.56, "HSE06-D3(BJ)": 0.56, "rev-vdW-DF2": 0.55, "RPBE": 0.7}, {"member": "PH₃(g) → PH₂* + H*", "r²SCAN+rVV10": 0.16, "HSE06-D3(BJ)": 0.21, "rev-vdW-DF2": 0.21, "RPBE": 0.22}, {"member": "SiHCl₃(g) → SiHCl₂* + Cl*", "r²SCAN+rVV10": 0.22, "HSE06-D3(BJ)": 0.24, "rev-vdW-DF2": 0.25, "RPBE": 0.37}, {"member": "SiH₂Cl₂(g) → SiHCl₂* + H*", "note": "A path with no barrier was found. The rise from the adsorbed complex is unknown."}, {"member": "SiH₂Cl₂(g) → SiH₂Cl* + Cl*", "note": "Its own record lists a doubt.", "r²SCAN+rVV10": 0.07, "HSE06-D3(BJ)": 0.04, "rev-vdW-DF2": 0.12, "RPBE": 0.15}, {"member": "SiH₃CH₃(g) → SiH₂CH₃* + H*", "r²SCAN+rVV10": 0.2, "HSE06-D3(BJ)": 0.27, "rev-vdW-DF2": 0.24, "RPBE": 0.1}, {"member": "SiH₄(g) → SiH₃* + H*", "r²SCAN+rVV10": 0.1, "HSE06-D3(BJ)": 0.15, "rev-vdW-DF2": 0.13, "RPBE": 0.1}, {"member": "Si₂H₆(g) → SiH₃* + SiH₃*", "r²SCAN+rVV10": 0.35, "HSE06-D3(BJ)": 0.36, "rev-vdW-DF2": 0.37, "RPBE": 0.48}, {"member": "Si₂H₆(g) → Si₂H₅* + H*", "r²SCAN+rVV10": 0.08, "HSE06-D3(BJ)": 0.14, "rev-vdW-DF2": 0.1, "RPBE": 0.01}], "agreement": {"margin": 0.03, "all methods but RPBE": {"on_each_member's_sign": {"agree": 10, "disagree": 0}, "on_each_pair's_order": {"agree": 34, "disagree": 0, "too_close_to_tell": 11}}, "all methods": {"on_each_member's_sign": {"agree": 9, "disagree": 0, "too_close_to_tell": 1}, "on_each_pair's_order": {"agree": 28, "disagree": 6, "too_close_to_tell": 11}}, "HSE06-D3(BJ) against r²SCAN+rVV10": {"on_each_member's_sign": {"agree": 10, "disagree": 0}, "on_each_pair's_order": {"agree": 35, "disagree": 0, "too_close_to_tell": 10}, "mean_difference": 0.031, "mean_absolute_difference_as_percent_of_the_mean_size": 19.6, "mean_absolute_difference_in_changes_between_members_as_percent_of_their_mean_size": 22.2}, "rev-vdW-DF2 against r²SCAN+rVV10": {"on_each_member's_sign": {"agree": 10, "disagree": 0}, "on_each_pair's_order": {"agree": 35, "disagree": 0, "too_close_to_tell": 10}, "mean_difference": 0.028, "mean_absolute_difference_as_percent_of_the_mean_size": 15.9, "mean_absolute_difference_in_changes_between_members_as_percent_of_their_mean_size": 11.6}, "RPBE against r²SCAN+rVV10": {"on_each_member's_sign": {"agree": 9, "disagree": 0, "too_close_to_tell": 1}, "on_each_pair's_order": {"agree": 29, "disagree": 2, "too_close_to_tell": 14}, "mean_difference": 0.044, "mean_absolute_difference_as_percent_of_the_mean_size": 42.3, "mean_absolute_difference_in_changes_between_members_as_percent_of_their_mean_size": 61.2}}}, {"quantity": "the saddle's energy from the gas, in eV", "methods_and_checks": ["Plane-wave PAW DFT on slabs in the DFT code, with no zero-point terms. A learned potential proposed the structures, r²SCAN+rVV10 converged them, and any other method is a single point on those. This sort of step missed our check against measurements. Against 3 measured activation energies of hydrides' and HCl's sticking on Si(001) and Ge(001), with zero-point terms added and the lowest of our mechanisms for each, r²SCAN+rVV10 was off by 0.33 eV on average (98% of their mean size), and too low in each. On the same structures the error was 0.26 eV (77%) in HSE06-D3(BJ), 0.21 eV (62%) in rev-vdW-DF2, 0.19 eV (57%) in RPBE. An apparent activation energy of sticking is only a rough measure of the saddle's energy from the gas. RPBE has no dispersion term, so can put a state that dispersion binds, as it does a large adsorbed molecule, far too high. The methods' agreement is therefore also counted without it."], "members": [{"member": "AsH₃(g) → AsH₂* + H*", "note": "Its reaction energy is for the product in which AsH₂ goes to the Ge atom and H to the Si atom, and its other values are for a path on which AsH₂ goes to the Si atom and H to the Ge atom.", "r²SCAN+rVV10": -0.82, "HSE06-D3(BJ)": -1.01, "rev-vdW-DF2": -0.87, "RPBE": -0.44}, {"member": "BH₃(g) → BH₂* + H*", "note": "A path with no barrier was found."}, {"member": "B₂H₆(g) → BH₃* + BH₃(g)", "note": "No path was found."}, {"member": "GeH₄(g) → GeH₃* + H*", "r²SCAN+rVV10": -0.26, "HSE06-D3(BJ)": -0.33, "rev-vdW-DF2": -0.44, "RPBE": -0.03}, {"member": "Ge₂H₆(g) → GeH₃* + GeH₃*", "note": "Its own record lists a doubt. Its reaction energy is for the product in which GeH₃ goes to the Si atom and GeH₃ to the Ge atom, and its other values are for a path on which GeH₃ goes to the Ge atom and GeH₃ to the Si atom.", "r²SCAN+rVV10": -0.05, "HSE06-D3(BJ)": -0.25, "rev-vdW-DF2": -0.25, "RPBE": 0.62}, {"member": "PH₃(g) → PH₂* + H*", "r²SCAN+rVV10": -1.0, "HSE06-D3(BJ)": -1.1, "rev-vdW-DF2": -1.03, "RPBE": -0.6}, {"member": "SiHCl₃(g) → SiHCl₂* + Cl*", "r²SCAN+rVV10": -0.17, "HSE06-D3(BJ)": -0.39, "rev-vdW-DF2": -0.38, "RPBE": 0.37}, {"member": "SiH₂Cl₂(g) → SiHCl₂* + H*", "note": "A path with no barrier was found."}, {"member": "SiH₂Cl₂(g) → SiH₂Cl* + Cl*", "note": "Its own record lists a doubt.", "r²SCAN+rVV10": -0.37, "HSE06-D3(BJ)": -0.58, "rev-vdW-DF2": -0.54, "RPBE": 0.15}, {"member": "SiH₃CH₃(g) → SiH₂CH₃* + H*", "r²SCAN+rVV10": -0.33, "HSE06-D3(BJ)": -0.41, "rev-vdW-DF2": -0.48, "RPBE": 0.04}, {"member": "SiH₄(g) → SiH₃* + H*", "r²SCAN+rVV10": -0.22, "HSE06-D3(BJ)": -0.3, "rev-vdW-DF2": -0.38, "RPBE": 0.02}, {"member": "Si₂H₆(g) → SiH₃* + SiH₃*", "r²SCAN+rVV10": -0.17, "HSE06-D3(BJ)": -0.36, "rev-vdW-DF2": -0.35, "RPBE": 0.47}, {"member": "Si₂H₆(g) → Si₂H₅* + H*", "r²SCAN+rVV10": -0.44, "HSE06-D3(BJ)": -0.59, "rev-vdW-DF2": -0.61, "RPBE": -0.03}], "agreement": {"margin": 0.03, "all methods but RPBE": {"on_each_member's_sign": {"agree": 10, "disagree": 0}, "on_each_pair's_order": {"agree": 37, "disagree": 3, "too_close_to_tell": 5}}, "all methods": {"on_each_member's_sign": {"agree": 2, "disagree": 5, "too_close_to_tell": 3}, "on_each_pair's_order": {"agree": 31, "disagree": 7, "too_close_to_tell": 7}}, "HSE06-D3(BJ) against r²SCAN+rVV10": {"on_each_member's_sign": {"agree": 10, "disagree": 0}, "on_each_pair's_order": {"agree": 37, "disagree": 3, "too_close_to_tell": 5}, "mean_difference": -0.149, "mean_absolute_difference_as_percent_of_the_mean_size": 38.9, "mean_absolute_difference_in_changes_between_members_as_percent_of_their_mean_size": 21.2}, "rev-vdW-DF2 against r²SCAN+rVV10": {"on_each_member's_sign": {"agree": 10, "disagree": 0}, "on_each_pair's_order": {"agree": 42, "disagree": 0, "too_close_to_tell": 3}, "mean_difference": -0.15, "mean_absolute_difference_as_percent_of_the_mean_size": 39.2, "mean_absolute_difference_in_changes_between_members_as_percent_of_their_mean_size": 19.2}, "RPBE against r²SCAN+rVV10": {"on_each_member's_sign": {"agree": 2, "disagree": 5, "too_close_to_tell": 3}, "on_each_pair's_order": {"agree": 38, "disagree": 4, "too_close_to_tell": 3}, "mean_difference": 0.44, "mean_absolute_difference_as_percent_of_the_mean_size": 114.9, "mean_absolute_difference_in_changes_between_members_as_percent_of_their_mean_size": 53.7}}}, {"quantity": "the adsorption energy, in eV", "methods_and_checks": ["Plane-wave PAW DFT on slabs in the DFT code, with no zero-point terms. A learned potential proposed the structures, r²SCAN+rVV10 converged them, and any other method is a single point on those. This sort of step missed our check against measurements. Against 3 measured activation energies of hydrides' and HCl's sticking on Si(001) and Ge(001), with zero-point terms added and the lowest of our mechanisms for each, r²SCAN+rVV10 was off by 0.33 eV on average (98% of their mean size), and too low in each. On the same structures the error was 0.26 eV (77%) in HSE06-D3(BJ), 0.21 eV (62%) in rev-vdW-DF2, 0.19 eV (57%) in RPBE. An apparent activation energy of sticking is only a rough measure of the saddle's energy from the gas. RPBE has no dispersion term, so can put a state that dispersion binds, as it does a large adsorbed molecule, far too high. The methods' agreement is therefore also counted without it."], "members": [{"member": "AsH₃(g) → AsH₂* + H*", "note": "Its reaction energy is for the product in which AsH₂ goes to the Ge atom and H to the Si atom, and its other values are for a path on which AsH₂ goes to the Si atom and H to the Ge atom.", "r²SCAN+rVV10": -0.87, "HSE06-D3(BJ)": -1.08, "rev-vdW-DF2": -0.95, "RPBE": -0.55}, {"member": "B₂H₆(g) → BH₃* + BH₃(g)", "note": "Its own record lists a doubt.", "r²SCAN+rVV10": -0.28, "HSE06-D3(BJ)": -0.38, "rev-vdW-DF2": -0.5, "RPBE": -0.02}, {"member": "GeH₄(g) → GeH₃* + H*", "r²SCAN+rVV10": -0.36, "HSE06-D3(BJ)": -0.48, "rev-vdW-DF2": -0.55, "RPBE": -0.12}, {"member": "Ge₂H₆(g) → GeH₃* + GeH₃*", "note": "Its own record lists a doubt. Its reaction energy is for the product in which GeH₃ goes to the Si atom and GeH₃ to the Ge atom, and its other values are for a path on which GeH₃ goes to the Ge atom and GeH₃ to the Si atom.", "r²SCAN+rVV10": -0.61, "HSE06-D3(BJ)": -0.81, "rev-vdW-DF2": -0.8, "RPBE": -0.08}, {"member": "PH₃(g) → PH₂* + H*", "r²SCAN+rVV10": -1.16, "HSE06-D3(BJ)": -1.32, "rev-vdW-DF2": -1.24, "RPBE": -0.82}, {"member": "SiHCl₃(g) → SiHCl₂* + Cl*", "r²SCAN+rVV10": -0.39, "HSE06-D3(BJ)": -0.63, "rev-vdW-DF2": -0.63, "RPBE": 0.26}, {"member": "SiH₂Cl₂(g) → SiHCl₂* + H*", "r²SCAN+rVV10": -0.37, "HSE06-D3(BJ)": -0.55, "rev-vdW-DF2": -0.6, "RPBE": 0.04}, {"member": "SiH₂Cl₂(g) → SiH₂Cl* + Cl*", "note": "Its own record lists a doubt.", "r²SCAN+rVV10": -0.44, "HSE06-D3(BJ)": -0.62, "rev-vdW-DF2": -0.66, "RPBE": 0.0}, {"member": "SiH₃CH₃(g) → SiH₂CH₃* + H*", "r²SCAN+rVV10": -0.53, "HSE06-D3(BJ)": -0.68, "rev-vdW-DF2": -0.72, "RPBE": -0.06}, {"member": "SiH₄(g) → SiH₃* + H*", "r²SCAN+rVV10": -0.32, "HSE06-D3(BJ)": -0.45, "rev-vdW-DF2": -0.51, "RPBE": -0.07}, {"member": "Si₂H₆(g) → SiH₃* + SiH₃*", "r²SCAN+rVV10": -0.53, "HSE06-D3(BJ)": -0.72, "rev-vdW-DF2": -0.72, "RPBE": -0.02}, {"member": "Si₂H₆(g) → Si₂H₅* + H*", "r²SCAN+rVV10": -0.53, "HSE06-D3(BJ)": -0.73, "rev-vdW-DF2": -0.71, "RPBE": 0.01}], "agreement": {"margin": 0.03, "all methods but RPBE": {"on_each_member's_sign": {"agree": 12, "disagree": 0}, "on_each_pair's_order": {"agree": 57, "disagree": 0, "too_close_to_tell": 9}}, "all methods": {"on_each_member's_sign": {"agree": 6, "disagree": 2, "too_close_to_tell": 4}, "on_each_pair's_order": {"agree": 36, "disagree": 17, "too_close_to_tell": 13}}, "HSE06-D3(BJ) against r²SCAN+rVV10": {"on_each_member's_sign": {"agree": 12, "disagree": 0}, "on_each_pair's_order": {"agree": 58, "disagree": 0, "too_close_to_tell": 8}, "mean_difference": -0.172, "mean_absolute_difference_as_percent_of_the_mean_size": 32.2, "mean_absolute_difference_in_changes_between_members_as_percent_of_their_mean_size": 18.0}, "rev-vdW-DF2 against r²SCAN+rVV10": {"on_each_member's_sign": {"agree": 12, "disagree": 0}, "on_each_pair's_order": {"agree": 58, "disagree": 0, "too_close_to_tell": 8}, "mean_difference": -0.183, "mean_absolute_difference_as_percent_of_the_mean_size": 34.4, "mean_absolute_difference_in_changes_between_members_as_percent_of_their_mean_size": 20.0}, "RPBE against r²SCAN+rVV10": {"on_each_member's_sign": {"agree": 6, "disagree": 2, "too_close_to_tell": 4}, "on_each_pair's_order": {"agree": 39, "disagree": 12, "too_close_to_tell": 15}, "mean_difference": 0.413, "mean_absolute_difference_as_percent_of_the_mean_size": 77.6, "mean_absolute_difference_in_changes_between_members_as_percent_of_their_mean_size": 58.7}}}, {"quantity": "the reaction energy, in eV", "methods_and_checks": ["Plane-wave PAW DFT on slabs in the DFT code, with no zero-point terms. A learned potential proposed the structures, r²SCAN+rVV10 converged them, and any other method is a single point on those. This sort of step missed our check against measurements. Against 3 measured activation energies of hydrides' and HCl's sticking on Si(001) and Ge(001), with zero-point terms added and the lowest of our mechanisms for each, r²SCAN+rVV10 was off by 0.33 eV on average (98% of their mean size), and too low in each. On the same structures the error was 0.26 eV (77%) in HSE06-D3(BJ), 0.21 eV (62%) in rev-vdW-DF2, 0.19 eV (57%) in RPBE. An apparent activation energy of sticking is only a rough measure of the saddle's energy from the gas. RPBE has no dispersion term, so can put a state that dispersion binds, as it does a large adsorbed molecule, far too high. The methods' agreement is therefore also counted without it."], "members": [{"member": "AsH₃(g) → AsH₂* + H*", "note": "Its reaction energy is for the product in which AsH₂ goes to the Ge atom and H to the Si atom, and its other values are for a path on which AsH₂ goes to the Si atom and H to the Ge atom.", "r²SCAN+rVV10": -2.5, "HSE06-D3(BJ)": -2.63, "rev-vdW-DF2": -2.42, "RPBE": -2.03}, {"member": "BH₃(g) → BH₂* + H*", "note": "Its own record lists a doubt. In its lowest product a fragment is also bonded to a further atom of the surface, and other members may have missed such a form.", "r²SCAN+rVV10": -2.93, "HSE06-D3(BJ)": -2.99, "rev-vdW-DF2": -2.84, "RPBE": -2.42}, {"member": "B₂H₆(g) → BH₃* + BH₃(g)", "note": "Its own record lists a doubt.", "r²SCAN+rVV10": 0.57, "HSE06-D3(BJ)": 0.56, "rev-vdW-DF2": 0.43, "RPBE": 0.65}, {"member": "GeH₄(g) → GeH₃* + H*", "r²SCAN+rVV10": -2.4, "HSE06-D3(BJ)": -2.53, "rev-vdW-DF2": -2.33, "RPBE": -1.94}, {"member": "Ge₂H₆(g) → GeH₃* + GeH₃*", "note": "Its own record lists a doubt. Its reaction energy is for the product in which GeH₃ goes to the Si atom and GeH₃ to the Ge atom, and its other values are for a path on which GeH₃ goes to the Ge atom and GeH₃ to the Si atom.", "r²SCAN+rVV10": -2.55, "HSE06-D3(BJ)": -2.79, "rev-vdW-DF2": -2.48, "RPBE": -1.85}, {"member": "PH₃(g) → PH₂* + H*", "r²SCAN+rVV10": -2.27, "HSE06-D3(BJ)": -2.38, "rev-vdW-DF2": -2.18, "RPBE": -1.79}, {"member": "SiHCl₃(g) → SiHCl₂* + Cl*", "r²SCAN+rVV10": -2.44, "HSE06-D3(BJ)": -2.7, "rev-vdW-DF2": -2.42, "RPBE": -1.66}, {"member": "SiH₂Cl₂(g) → SiHCl₂* + H*", "r²SCAN+rVV10": -2.46, "HSE06-D3(BJ)": -2.64, "rev-vdW-DF2": -2.38, "RPBE": -1.72}, {"member": "SiH₂Cl₂(g) → SiH₂Cl* + Cl*", "note": "Its own record lists a doubt.", "r²SCAN+rVV10": -2.34, "HSE06-D3(BJ)": -2.56, "rev-vdW-DF2": -2.3, "RPBE": -1.68}, {"member": "SiH₃CH₃(g) → SiH₂CH₃* + H*", "r²SCAN+rVV10": -2.35, "HSE06-D3(BJ)": -2.49, "rev-vdW-DF2": -2.27, "RPBE": -1.78}, {"member": "SiH₄(g) → SiH₃* + H*", "r²SCAN+rVV10": -2.29, "HSE06-D3(BJ)": -2.42, "rev-vdW-DF2": -2.2, "RPBE": -1.84}, {"member": "Si₂H₆(g) → SiH₃* + SiH₃*", "r²SCAN+rVV10": -2.52, "HSE06-D3(BJ)": -2.75, "rev-vdW-DF2": -2.46, "RPBE": -1.84}, {"member": "Si₂H₆(g) → Si₂H₅* + H*", "r²SCAN+rVV10": -2.44, "HSE06-D3(BJ)": -2.64, "rev-vdW-DF2": -2.37, "RPBE": -1.71}], "agreement": {"margin": 0.03, "all methods but RPBE": {"on_each_member's_sign": {"agree": 13, "disagree": 0}, "on_each_pair's_order": {"agree": 67, "disagree": 1, "too_close_to_tell": 10}}, "all methods": {"on_each_member's_sign": {"agree": 13, "disagree": 0}, "on_each_pair's_order": {"agree": 44, "disagree": 23, "too_close_to_tell": 11}}, "HSE06-D3(BJ) against r²SCAN+rVV10": {"on_each_member's_sign": {"agree": 13, "disagree": 0}, "on_each_pair's_order": {"agree": 67, "disagree": 1, "too_close_to_tell": 10}, "mean_difference": -0.157, "mean_absolute_difference_as_percent_of_the_mean_size": 6.8, "mean_absolute_difference_in_changes_between_members_as_percent_of_their_mean_size": 13.9}, "rev-vdW-DF2 against r²SCAN+rVV10": {"on_each_member's_sign": {"agree": 13, "disagree": 0}, "on_each_pair's_order": {"agree": 69, "disagree": 0, "too_close_to_tell": 9}, "mean_difference": 0.0538, "mean_absolute_difference_as_percent_of_the_mean_size": 3.3, "mean_absolute_difference_in_changes_between_members_as_percent_of_their_mean_size": 8.4}, "RPBE against r²SCAN+rVV10": {"on_each_member's_sign": {"agree": 13, "disagree": 0}, "on_each_pair's_order": {"agree": 48, "disagree": 18, "too_close_to_tell": 12}, "mean_difference": 0.562, "mean_absolute_difference_as_percent_of_the_mean_size": 24.3, "mean_absolute_difference_in_changes_between_members_as_percent_of_their_mean_size": 33.1}}}]}